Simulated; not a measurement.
{"formula": "SrFe2(SeO3)4", "space_group": "P2/m", "property": "lattice thermal conductivity", "of": {"temperature_K": 600}, "method": {"name": "the phonons' Boltzmann equation with three-phonon, four-phonon and isotope scattering but none by spins, and wave-like tunnelling between branches, on forces from r²SCAN+U", "program": "The DFT code, phono3py 4.13 and FourPhonon 1.3, with our own scripts for the force constants", "known_error": "In our test of r²SCAN near 300 K on 7 crystals with such strongly damped phonons, it was typically a factor of 1.4 from the measured value, and mostly too low. None of those was a metal or a magnet, or held hydrogen."}, "notes": ["The crystal is taken as perfectly ordered, and any mixing of its elements on one kind of site, as in a solid solution, would usually lower the conductivity, and greatly if their masses differ widely.", "The conductivity is a mean over directions, for the perfect lattice as it is at 0 K, whether or not that survives to this temperature.", "The force constants were fitted to the forces in 38 randomly displaced supercells, with Born charges found by perturbation theory with PBEsol+U, on the crystal as relaxed in that, with a U of 3.5 eV on Fe.", "The strongest bonds set the cubic forces' share, which says little of a loosely held atom.", "The carriers' medians are weighted by the heat that each mode carries, and that of the free path needn't be the product of the other two. These medians follow whichever modes still carry the heat, so more scattering can raise them.", "Branches are counted from the lowest at each wavevector.", "The phonons' mesh has 441 wavevectors, and a listed mode's share of the heat is that of all its equivalent wavevectors together. The modes nearest Γ also stand for the longer waves that the mesh misses, so their shares, and those of the lowest frequencies, depend on the mesh. The four-phonon rates are sampled at random, so the lifetime and share of a mode that is scattered mostly that way can be far off.", "Tunnelling between branches is in the conductivity, and is left out of the shares of the heat and of the medians.", "An element's sites are numbered in the order in which the structure lists them.", "The heat capacity and the diffusivity too are the vibrations' alone.", "Wavevectors q are in the reciprocal axes of the conventional cell.", "The remaining notes are on the crystal's structure and ground state.", "In our tests on oxides, the gap in r²SCAN with a U missed measured ones by 0.5 eV on average, and was about as often too wide as too narrow.", "r²SCAN+U can choose the wrong magnetic order, or give one to a crystal that really has none."], "caution": "Some of these results are doubtful; see the notes after them.", "structure": {"cell": {"a": 7.109, "b": 5.403, "c": 7.184, "beta": 91.5}, "sites": [["Sr", "1a", 0, 0, 0], ["Fe", "1c", 0, 0, 0.5], ["Fe", "1e", 0.5, 0.5, 0], ["Se", "2m", 0.4114, 0, 0.7789], ["Se", "2n", 0.2066, 0.5, 0.3909], ["O", "2m", 0.269, 0, 0.5873], ["O", "2n", 0.3942, 0.5, 0.254], ["O", "4o", 0.0727, 0.2567, 0.3063], ["O", "4o", 0.3173, 0.234, 0.9103]], "relaxed_in": "r²SCAN+U (U = 2.5 eV on Fe)", "starting_structure": "a calculated one from the Materials Project"}, "values": {"conductivity_W_per_m_K": 1.8, "conductivity_by_axis_W_per_m_K": {"a": 1.5, "b": 2.3, "c": 1.6}, "principal_conductivities_W_per_m_K": [1.5, 1.6, 2.3], "isotopically_pure_conductivity_W_per_m_K": 1.8, "conductivity_in_100_nm_grains_W_per_m_K": 1.6, "conductivity_by_axis_within_one_100_nm_grain_W_per_m_K": {"a": 1.3, "b": 2.1, "c": 1.4}, "frequency_below_which_heat_is_carried_in_100_nm_grains_cm-1": {"50%": 55, "90%": 230}, "percent_of_heat_by_the_lowest_three_branches_in_100_nm_grains": 64, "lattice_thermal_diffusivity_mm2_per_s": 0.69, "isochoric_heat_capacity_MJ_per_m3_K": 2.63, "heat_carriers": {"median_free_path_nm": 11, "median_speed_km_per_s": 2.6, "median_lifetime_ps": 4.4, "percent_of_heat_capacity_that_carries_half_the_heat": 0.66}, "frequency_below_which_heat_is_carried_cm-1": {"50%": 48, "90%": 202}, "percent_of_heat_by_frequency_cm-1": {"0 to 50": 53, "50 to 100": 25, "100 to 150": 8, "150 to 200": 4, "200 to 250": 3, "250 to 300": 2, "300 to 350": 1, "over 350": 5}, "percent_of_heat_by_branch": {"1": 19, "2": 29, "3": 21, "4": 2, "5": 2, "6": 2, "7 to 57": 24}, "modes_that_carry_the_most_heat": [{"branch": 3, "at": "q = (0, 1/9, 0)", "equivalent_wavevectors": 2, "frequency_cm-1": 43, "speed_km_per_s": 5.9, "lifetime_ps": 11, "percent_of_heat": 3.8}, {"branch": 2, "at": "q = (0, 0, 1/7)", "equivalent_wavevectors": 2, "frequency_cm-1": 20, "speed_km_per_s": 3.6, "lifetime_ps": 29, "percent_of_heat": 3.4}, {"branch": 2, "at": "q = (1/7, 0, 0)", "equivalent_wavevectors": 2, "frequency_cm-1": 20, "speed_km_per_s": 3.6, "lifetime_ps": 26, "percent_of_heat": 3.2}, {"branch": 3, "at": "q = (1/7, 1/9, 0)", "equivalent_wavevectors": 4, "frequency_cm-1": 48, "speed_km_per_s": 5.3, "lifetime_ps": 6.1, "percent_of_heat": 2.7}, {"branch": 3, "at": "q = (1/7, 0, 0)", "equivalent_wavevectors": 2, "frequency_cm-1": 30, "speed_km_per_s": 4.6, "lifetime_ps": 12, "percent_of_heat": 2.3}, {"branch": 3, "at": "q = (0, 1/9, 1/7)", "equivalent_wavevectors": 4, "frequency_cm-1": 47, "speed_km_per_s": 5.1, "lifetime_ps": 5.4, "percent_of_heat": 2.2}, {"branch": 3, "at": "q = (0, 0, 1/7)", "equivalent_wavevectors": 2, "frequency_cm-1": 30, "speed_km_per_s": 4.5, "lifetime_ps": 11, "percent_of_heat": 2.1}, {"branch": 2, "at": "q = (0, 1/9, 1/7)", "equivalent_wavevectors": 4, "frequency_cm-1": 30, "speed_km_per_s": 3.3, "lifetime_ps": 12, "percent_of_heat": 2.1}], "heat_capacity_weighted_anharmonic_linewidth_percent_of_frequency": 5.7, "cubic_forces_at_classical_thermal_displacements_percent_of_harmonic": 22, "four_phonon_percent_of_heat_carrying_phonons_scattering": 22, "tunnelling_percent_of_conductivity": 27}, "ground_state": {"method": "r²SCAN+U", "program": "dft", "energy_above_hull_meV_per_atom": 5, "magnetic_order": "antiferromagnetic"}, "notes_on_the_results": {"notes": ["The direction of the lowest principal value lies 31° from the normal to b and c.", "The forces are those of the antiferromagnetic state that was calculated, at 0 K. Its spins then have less symmetry than the crystal, so the fit averages the force constants over their domains, and misses the harmonic forces by 0.2%. Heat that the spins carry is left out, and so is their scattering of phonons. That scattering would lower the lattice's part, above all where the spins are disordered. In our test at 300 K, MnF₂, MnO and MnTe, and NiO and Fe₂O₃ with a U, came out at 0.7 to 1.4 times their measured conductivities, but Cr₂O₃ at 3.4 times.", "The conductivity would be 24% higher without four-phonon scattering, and unchanged in the relaxation-time approximation.", "Our own correction for the longest sound waves, which phono3py's mesh samples poorly, gives 11% of the conductivity.", "The grains' walls are taken to scatter every phonon. The conductivity in grains includes 0.48 W/(m K) of tunnelling, which was calculated again with the walls' scattering added to the modes' widths. The values by axis within one grain include tunnelling.", "Tunnelling isn't calculated again for the mean values without four-phonon scattering and with one isotope of each element, but is held at 0.48 W/(m K).", "By the fitted force constants, the lowest optical mode at Γ is 73 cm⁻¹, with 56% of its kinetic energy on O (51% on O4) and 44% on Se (43% on Se1); and the lowest mode of the waves that double the cell, at q = (1/2, 0, 0), is 38 cm⁻¹, moving the atoms mostly along b, with 42% of its kinetic energy on O (18% on O3 and 12% on O4), 37% on Se (36% on Se2) and 15% on Fe (15% on Fe1). Under 40 cm⁻¹ the fit can be off by tens of cm⁻¹, and can hide a weak instability. A mode can be low because its atoms are heavy, so these shares needn't show which atom is held most loosely.", "At 600 K its phonons are strongly damped. Heat then also shifts their frequencies, which is left out, and can change the value by a third or more.", "A separate calculation of its harmonic spectrum, by frozen waves, found no imaginary mode at its own wavevectors."]}, "run_times": {"this_property": ["Drawing of randomly displaced supercells: 3 s on 4 vCPUs (AMD EPYC).", "r²SCAN+U single point, 42 runs (spin-polarised): from 26 s (114 atoms, 2 k-points) to 1.9 min (190 atoms, 4 k-points) on 16 vCPUs, summing to 40 min.", "PBEsol+U single point, 2 runs (38 atoms, spin-polarised): 20 s (24 k-points) and 53 s (80 k-points) on 16 vCPUs (AMD EPYC).", "PBEsol+U relaxation (38 atoms, 24 k-points, spin-polarised, 6 steps): 38 s on 16 vCPUs (AMD EPYC).", "PBEsol+U single point with band energies, 3 runs (38 atoms, 80 k-points, spin-polarised): from 76 s (bands at 30 k-points) to 2.0 min (bands at 94 k-points) on 16 vCPUs, summing to 4.8 min.", "PBEsol+U DFPT permittivity and Born charges with their ground state (38 atoms, 30 k-points, further k-points of its own for the field's response, spin-polarised): 6.6 min on 16 vCPUs (AMD EPYC).", "phono3py and FourPhonon, phonon Boltzmann transport with three-phonon scattering and randomly sampled four-phonon processes, after a fit of force constants to given forces (19 atoms, 441 three-phonon q-points): 11 min on 16 vCPUs (Intel Xeon).", "Together these used 17 vCPU-hours."]}}